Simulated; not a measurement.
{"material": "Au₃In on 4H-SiC(000-1)", "family": "contacts to silicon carbide", "design": {"semiconductor": "4H-SiC", "face": "(000-1)", "contact": "Au3In"}, "name": "Au₃In on 4H-SiC(000-1)", "semiconductor": "4H-SiC", "semiconductor_face": "(000-1)", "contact": "Au3In", "contact_structure": "relaxed from COD 1510500", "contact_space_group": "Pmmn", "spin": "none, so any magnetic order is left out", "terminating_element": null, "segregated_element": null, "method": "Periodic cells of alternating semiconductor and contact, each with two interfaces and its own orientation of the contact, which takes the strain. The learned potential PET-MAD chose each cell's endings and arrangement. Our DFT code then relaxed all but the semiconductor's middle in r²SCAN (PAW, 480 eV). A barrier joins r²SCAN's Fermi level to the bulk's HSE06 band edges through the electrostatic potential in that middle, with spin–orbit coupling in the valence edge. It is the named face's, and the interface energy is the mean of that face's and the opposite one's. The interface energy is against the bulk semiconductor and the strained contact, whose strain energy is the learned potential's, at the chemical potentials given, which are in the middle of any range that is left free, and against the pure element for any added atoms. That with no reservoir has each cell at the potentials that favour it least, of those that the two crystals allow. A relaxation has settled once its forces are under 0.12 eV/Å and the next step promises under 0.03 eV, or once they are under 0.35 eV/Å and two steps have gained under 0.03 eV.", "check_against_measurements": {"summary": "This method failed its comparison with measurements on such contacts. Against 8 published barriers of cleanly laid or reacted contacts on bare 6H-SiC, it was 0.39 eV off (root mean square), and 0.18 eV too high on average. Seven more, on oxygen-covered 3C-SiC, were 0.71 eV too low. Over all 15, the difference between two contacts was 0.51 eV off, which is worse than the 0.41 eV of predicting none, and had the right sign in only 12 of 23 pairs that differ by 0.2 eV or more. Most compounds, and interface energies, are unchecked. The calculated gaps are 0.11 to 0.14 eV under the measured ones in Hara's thesis (Kyoto University). So these values are this method's, and aren't known to be a real contact's.", "properties": {}}, "notes": ["on this polar face the barrier is rough, as the potential's slope in the semiconductor's middle is followed in a straight line to the face", "every interface is clean and at 0 K; the search lets the outer 3 to 4 Å of each crystal mix, which for a reactive metal can take up most or all of the contact, as that may be only 11 Å thick", "the search is short and can miss the lowest arrangement, and the barriers have no image lowering or band bending", "the k-mesh is shifted to leave out the zone's centre, so states at a band's very edge aren't sampled; a negative barrier means that the Fermi level lies in the band, and its size is rough", "VASP supplied the band edges' small steps from the k-mesh to the true extrema, and the spin–orbit shift", "the search could add or remove outer atoms, so the element that meets the contact needn't be the one that usually ends this face"], "caution": "Some of these results are doubtful; see the notes after them.", "electron_barrier_eV": 2.22, "hole_barrier_eV": 0.91, "hse06_band_gap_eV": 3.14, "interface_energy_J_per_m2": 1.39, "interface_energy_with_no_reservoir_J_per_m2": 1.51, "values_are": "means over the cells", "cells_without_a_result": 0, "barrier_standard_error_eV": 0.6, "barrier_standard_error_is": "from these cells' scatter", "chemical_potentials_against_the_elements_eV": {"Si": -0.36, "C": -0.36, "Au": -0.1, "In": -0.29}, "cells": [{"contact_face": "(100)", "contact_strains_percent": [3.3, 2.0], "area_angstrom2": 32.8, "formula": "C36Au18In6Si36", "electron_barrier_eV": 2.83, "hole_barrier_eV": 0.31, "interface_energy_J_per_m2": 1.43, "rough_electron_barrier_at_the_opposite_face_eV": 1.69, "k_mesh": [6, 4, 1], "largest_force_eV_per_angstrom": 0.057, "relaxation_settled": true, "thickest_mixed_layer_angstrom": 0.0, "contact_atoms": 24, "contact_atoms_over_3.6_angstrom_from_the_semiconductors": 16, "structure_from_the_learned_potential": {"lattice_angstrom": [[4.614, 2.664, 0.0], [-3.076, 5.327, 0.0], [-0.021, -0.025, 36.978]], "species": ["In", "Au", "Au", "Au", "In", "Au", "Au", "Au", "Si", "Si", "Si", "Si", "C", "C", "C", "C", "Si", "Si", "Si", "Si", "C", "C", "C", "C", "Si", "Si", "Si", "Si", "C", "C", "C", "C", "Si", "Si", "Si", "Si", "C", "C", "C", "C", "Si", "Si", "Si", "Si", "C", "C", "C", "C", "Si", "Si", "Si", "Si", "C", "C", "C", "C", "Si", "Si", "Si", "Si", "C", "C", "C", "C", "Si", "Si", "Si", "Si", "C", "C", "C", "C", "Si", "Si", "Si", "Si", "C", "C", "C", "C", "Au", "Au", "Au", "In", "In", "Au", "Au", "Au", "In", "Au", "Au", "Au", "In", "Au", "Au", "Au"], "cartesian_positions_angstrom": [[1.543, 6.229, -15.186], [3.127, 3.589, -15.224], [-0.043, 3.578, -15.219], [-1.534, 6.174, -15.218], [1.563, 2.69, -12.986], [-0.042, 5.311, -12.84], [-1.508, 2.667, -12.837], [-3.065, 5.365, -12.838], [0.004, 5.332, -10.427], [-1.536, 2.666, -10.423], [-3.075, 5.331, -10.424], [1.541, 2.668, -10.358], [1.54, 6.218, -9.775], [-0.002, 3.558, -9.764], [3.082, 3.558, -9.762], [-1.536, 6.213, -9.764], [1.539, 6.218, -7.882], [3.079, 3.556, -7.874], [-0.001, 3.555, -7.874], [-1.536, 6.216, -7.874], [1.538, 4.443, -7.255], [0.002, 7.105, -7.255], [0.002, 1.779, -7.251], [-1.539, 4.441, -7.252], [0.001, 7.105, -5.357], [0.0, 1.778, -5.355], [1.538, 4.442, -5.357], [-1.538, 4.442, -5.355], [1.538, 6.217, -4.722], [1.538, 0.89, -4.723], [3.075, 3.553, -4.723], [0.0, 3.554, -4.723], [1.538, 6.215, -2.832], [1.538, 0.888, -2.832], [3.076, 3.552, -2.832], [0.0, 3.552, -2.832], [3.076, 5.327, -2.209], [0.0, 5.327, -2.209], [0.0, 0.0, -2.209], [1.538, 2.664, -2.209], [3.076, 5.327, -0.315], [0.0, 5.327, -0.315], [0.0, 0.0, -0.315], [1.538, 2.664, -0.315], [1.538, 6.215, 0.315], [1.538, 0.888, 0.315], [3.076, 3.552, 0.315], [0.0, 3.552, 0.315], [1.538, 6.215, 2.203], [1.538, 0.888, 2.203], [3.076, 3.552, 2.203], [0.0, 3.552, 2.203], [0.0, 7.103, 2.826], [0.0, 1.776, 2.826], [1.538, 4.44, 2.826], [-1.538, 4.44, 2.826], [-0.0, 7.103, 4.731], [-0.0, 1.775, 4.731], [1.538, 4.439, 4.731], [-1.538, 4.439, 4.731], [1.538, 6.214, 5.352], [1.537, 0.887, 5.351], [3.075, 3.551, 5.352], [0.0, 3.55, 5.351], [1.537, 0.886, 7.26], [1.538, 6.212, 7.262], [0.001, 3.547, 7.26], [3.074, 3.548, 7.261], [-0.0, 5.324, 7.857], [-1.538, 2.66, 7.861], [-0.001, -0.003, 7.861], [1.537, 2.66, 7.864], [-0.006, 5.319, 9.784], [0.0, 0.002, 9.791], [-1.532, 2.656, 9.791], [1.539, 2.659, 9.806], [1.537, 6.21, 10.332], [0.0, 3.549, 10.346], [-1.536, 6.209, 10.346], [3.075, 3.546, 10.351], [-0.025, 3.559, 12.515], [-1.541, 6.185, 12.515], [3.107, 3.566, 12.518], [1.518, 6.202, 12.543], [1.524, 2.652, 14.773], [-1.509, 2.641, 14.817], [0.003, 0.024, 14.817], [-0.027, 5.306, 14.823], [1.549, 6.22, 17.1], [-1.551, 6.209, 17.143], [-0.006, 3.529, 17.142], [3.032, 3.52, 17.143], [1.504, 2.641, 19.478], [-0.002, -0.014, 19.426], [-1.548, 2.657, 19.424], [0.028, 5.335, 19.426]]}, "structure_relaxed_in_r2scan": {"lattice_angstrom": [[4.614, 2.664, 0.0], [-3.076, 5.327, 0.0], [-0.04, -0.034, 37.06]], "species": ["In", "Au", "Au", "Au", "In", "Au", "Au", "Au", "Si", "Si", "Si", "Si", "C", "C", "C", "C", "Si", "Si", "Si", "Si", "C", "C", "C", "C", "Si", "Si", "Si", "Si", "C", "C", "C", "C", "Si", "Si", "Si", "Si", "C", "C", "C", "C", "Si", "Si", "Si", "Si", "C", "C", "C", "C", "Si", "Si", "Si", "Si", "C", "C", "C", "C", "Si", "Si", "Si", "Si", "C", "C", "C", "C", "Si", "Si", "Si", "Si", "C", "C", "C", "C", "Si", "Si", "Si", "Si", "C", "C", "C", "C", "Au", "Au", "Au", "In", "In", "Au", "Au", "Au", "In", "Au", "Au", "Au", "In", "Au", "Au", "Au"], "cartesian_positions_angstrom": [[1.57, 6.239, -15.275], [3.072, 3.554, -15.215], [-0.002, 3.55, -15.231], [-1.543, 6.222, -15.23], [1.524, 2.66, -12.936], [-0.03, 5.313, -12.83], [-1.546, 2.693, -12.833], [-3.058, 5.311, -12.833], [0.007, 5.333, -10.412], [-1.541, 2.665, -10.419], [-3.077, 5.327, -10.419], [1.536, 2.664, -10.341], [1.54, 6.218, -9.774], [-0.008, 3.557, -9.769], [3.079, 3.555, -9.772], [-1.538, 6.208, -9.769], [1.538, 6.217, -7.879], [3.077, 3.553, -7.874], [-0.004, 3.555, -7.872], [-1.538, 6.212, -7.872], [1.536, 4.44, -7.255], [-0.001, 7.103, -7.255], [-0.001, 1.777, -7.254], [-1.541, 4.439, -7.25], [-0.0, 7.103, -5.355], [-0.0, 1.776, -5.354], [1.537, 4.44, -5.355], [-1.539, 4.439, -5.353], [1.538, 6.216, -4.726], [1.538, 0.888, -4.726], [3.076, 3.552, -4.727], [0.0, 3.552, -4.726], [1.538, 6.215, -2.832], [1.538, 0.888, -2.832], [3.076, 3.552, -2.832], [0.0, 3.552, -2.832], [3.076, 5.327, -2.209], [0.0, 5.327, -2.209], [0.0, 0.0, -2.209], [1.538, 2.664, -2.209], [3.076, 5.327, -0.315], [0.0, 5.327, -0.315], [0.0, 0.0, -0.315], [1.538, 2.664, -0.315], [1.538, 6.215, 0.315], [1.538, 0.888, 0.315], [3.076, 3.552, 0.315], [0.0, 3.552, 0.315], [1.538, 6.215, 2.203], [1.538, 0.888, 2.203], [3.076, 3.552, 2.203], [0.0, 3.552, 2.203], [0.0, 7.103, 2.826], [0.0, 1.776, 2.826], [1.538, 4.44, 2.826], [-1.538, 4.44, 2.826], [0.002, 7.104, 4.726], [0.001, 1.776, 4.726], [1.539, 4.44, 4.726], [-1.536, 4.44, 4.727], [1.541, 6.216, 5.351], [1.541, 0.89, 5.351], [3.078, 3.552, 5.35], [0.003, 3.552, 5.351], [1.541, 0.891, 7.249], [1.542, 6.216, 7.249], [0.005, 3.551, 7.249], [3.077, 3.551, 7.248], [0.004, 5.328, 7.857], [-1.532, 2.663, 7.86], [0.003, 0.004, 7.861], [1.542, 2.665, 7.866], [-0.004, 5.324, 9.771], [0.004, 0.007, 9.774], [-1.528, 2.662, 9.773], [1.54, 2.663, 9.789], [1.539, 6.214, 10.316], [0.002, 3.555, 10.343], [-1.533, 6.213, 10.344], [3.076, 3.55, 10.352], [-0.0, 3.532, 12.507], [-1.553, 6.222, 12.508], [3.115, 3.572, 12.518], [1.525, 6.205, 12.489], [1.499, 2.637, 14.815], [-1.547, 2.677, 14.804], [0.01, -0.02, 14.803], [0.01, 5.329, 14.802], [1.58, 6.235, 17.182], [-1.578, 6.208, 17.141], [-0.023, 3.512, 17.141], [2.997, 3.501, 17.133], [1.469, 2.618, 19.451], [-0.013, -0.013, 19.472], [-1.552, 2.651, 19.471], [0.023, 5.335, 19.456]]}}, {"contact_face": "(010)", "contact_strains_percent": [3.3, -2.5], "area_angstrom2": 49.2, "formula": "C48Au32In11Si52", "electron_barrier_eV": 1.62, "hole_barrier_eV": 1.51, "interface_energy_J_per_m2": 1.35, "rough_electron_barrier_at_the_opposite_face_eV": 1.55, "k_mesh": [6, 4, 1], "largest_force_eV_per_angstrom": 0.075, "relaxation_settled": true, "thickest_mixed_layer_angstrom": 0.0, "contact_atoms": 43, "contact_atoms_over_3.6_angstrom_from_the_semiconductors": 30, "structure_from_the_learned_potential": {"lattice_angstrom": [[4.614, 2.664, 0.0], [-4.614, 7.991, 0.0], [-1.556, 0.786, 38.6]], "species": ["Au", "Au", "Au", "Au", "In", "In", "Au", "Au", "Au", "Au", "Si", "Si", "Si", "Si", "Si", "Si", "C", "C", "C", "C", "C", "C", "Si", "Si", "Si", "Si", "Si", "Si", "C", "C", "C", "C", "C", "C", "Si", "Si", "Si", "Si", "Si", "Si", "C", "C", "C", "C", "C", "C", "Si", "Si", "Si", "Si", "Si", "Si", "C", "C", "C", "C", "C", "C", "Si", "Si", "Si", "Si", "Si", "Si", "C", "C", "C", "C", "C", "C", "Si", "Si", "Si", "Si", "Si", "Si", "C", "C", "C", "C", "C", "C", "Si", "Si", "Si", "Si", "Si", "Si", "C", "C", "C", "C", "C", "C", "Si", "Si", "Si", "Si", "Si", "Si", "C", "C", "C", "C", "C", "C", "Si", "Si", "Si", "Si", "Au", "In", "Au", "Au", "Au", "Au", "Au", "Au", "In", "In", "Au", "Au", "Au", "In", "In", "Au", "Au", "Au", "Au", "Au", "Au", "In", "In", "Au", "Au", "Au", "Au", "Au", "Au", "In", "In", "Au", "Au"], "cartesian_positions_angstrom": [[-0.171, 9.541, -15.239], [1.919, 5.894, -15.186], [0.011, 1.848, -15.103], [-1.866, 6.149, -15.029], [0.101, 5.256, -13.069], [-1.496, 8.222, -13.066], [1.539, 2.693, -12.84], [-1.468, 2.637, -12.795], [1.491, 7.921, -12.806], [0.042, 0.102, -12.792], [1.517, 7.98, -10.422], [-1.533, 2.668, -10.408], [-4.604, 7.996, -10.407], [1.555, 2.676, -10.405], [-1.536, 7.998, -10.39], [0.0, 5.331, -10.387], [-1.548, 6.214, -9.785], [0.009, 3.554, -9.769], [-0.001, 8.885, -9.76], [-3.07, 8.891, -9.765], [3.083, 3.556, -9.758], [1.539, 6.212, -9.76], [-1.54, 6.218, -7.882], [-0.001, 8.884, -7.872], [0.004, 3.554, -7.873], [3.077, 3.555, -7.869], [1.538, 6.216, -7.872], [-3.074, 8.886, -7.872], [-1.537, 4.443, -7.257], [-0.002, 7.106, -7.256], [-3.075, 7.108, -7.256], [0.001, 1.78, -7.251], [1.538, 4.442, -7.25], [-1.538, 9.771, -7.249], [-1.537, 9.769, -5.352], [0.002, 1.778, -5.352], [-0.001, 7.104, -5.355], [-3.075, 7.105, -5.355], [1.539, 4.441, -5.353], [-1.537, 4.442, -5.356], [0.001, 8.879, -4.724], [1.539, 0.888, -4.722], [1.538, 6.217, -4.724], [-1.538, 6.216, -4.723], [3.077, 3.554, -4.722], [-0.0, 3.554, -4.722], [0.0, 8.879, -2.832], [1.538, 0.888, -2.832], [1.538, 6.215, -2.832], [-1.538, 6.215, -2.832], [3.076, 3.552, -2.832], [0.0, 3.552, -2.832], [-3.076, 5.327, -2.209], [-1.538, 7.991, -2.209], [-1.538, 2.664, -2.209], [0.0, 5.327, -2.209], [0.0, 0.0, -2.209], [1.538, 2.664, -2.209], [-3.076, 5.327, -0.315], [-1.538, 7.991, -0.315], [-1.538, 2.664, -0.315], [0.0, 5.327, -0.315], [0.0, 0.0, -0.315], [1.538, 2.664, -0.315], [0.0, 8.879, 0.315], [1.538, 0.888, 0.315], [1.538, 6.215, 0.315], [-1.538, 6.215, 0.315], [3.076, 3.552, 0.315], [0.0, 3.552, 0.315], [0.0, 8.879, 2.203], [1.538, 0.888, 2.203], [1.538, 6.215, 2.203], [-1.538, 6.215, 2.203], [3.076, 3.552, 2.203], [0.0, 3.552, 2.203], [-1.538, 9.767, 2.826], [0.0, 1.776, 2.826], [0.0, 7.103, 2.826], [-3.076, 7.103, 2.826], [1.538, 4.44, 2.826], [-1.538, 4.44, 2.826], [-1.533, 9.759, 4.729], [0.001, 1.767, 4.714], [-0.005, 7.111, 4.729], [-3.077, 7.102, 4.731], [1.541, 4.441, 4.709], [-1.544, 4.444, 4.714], [0.008, 8.883, 5.402], [1.54, 0.883, 5.366], [1.528, 6.219, 5.344], [-1.541, 6.218, 5.366], [3.075, 3.54, 5.344], [0.0, 3.551, 5.308], [-0.018, 3.539, 7.17], [3.059, 3.556, 7.236], [1.536, 6.195, 7.235], [1.552, 0.89, 7.261], [-1.526, 6.224, 7.26], [0.011, 8.882, 7.327], [3.068, 5.32, 7.741], [-0.002, 5.298, 7.84], [1.513, 2.673, 7.839], [-1.525, 7.997, 7.891], [-0.007, 0.029, 7.916], [-3.05, 5.303, 7.915], [-0.137, 4.904, 9.695], [1.107, 2.752, 9.695], [0.046, 0.543, 9.745], [-2.583, 5.092, 9.746], [3.008, 5.289, 9.94], [-1.436, 8.043, 10.141], [-3.605, 6.794, 11.26], [2.871, 2.662, 11.329], [0.663, 6.477, 11.331], [2.976, 5.267, 12.755], [0.687, 3.946, 13.027], [-1.178, 8.206, 12.969], [0.743, 1.169, 13.088], [-1.69, 5.387, 13.09], [0.819, 6.484, 14.452], [2.951, 2.797, 14.457], [0.902, 9.4, 14.574], [-1.402, 8.07, 15.875], [0.83, 4.032, 15.944], [0.515, 1.208, 16.033], [-1.772, 5.166, 16.032], [0.823, 9.355, 17.584], [3.153, 5.372, 17.435], [2.779, 2.509, 17.437], [0.488, 6.481, 17.433], [0.473, 1.197, 19.01], [-1.807, 5.141, 19.018], [-1.488, 8.015, 18.916], [0.862, 4.058, 19.052], [2.809, 2.526, 20.449], [0.514, 6.492, 20.475], [0.864, 9.37, 20.555], [3.146, 5.377, 20.51], [-1.461, 8.033, 21.841], [0.827, 4.048, 22.219], [0.432, 1.21, 22.05], [-1.834, 5.085, 22.106]]}, "structure_relaxed_in_r2scan": {"lattice_angstrom": [[4.614, 2.664, 0.0], [-4.614, 7.991, 0.0], [-1.673, 0.731, 38.496]], "species": ["Au", "Au", "Au", "Au", "In", "In", "Au", "Au", "Au", "Au", "Si", "Si", "Si", "Si", "Si", "Si", "C", "C", "C", "C", "C", "C", "Si", "Si", "Si", "Si", "Si", "Si", "C", "C", "C", "C", "C", "C", "Si", "Si", "Si", "Si", "Si", "Si", "C", "C", "C", "C", "C", "C", "Si", "Si", "Si", "Si", "Si", "Si", "C", "C", "C", "C", "C", "C", "Si", "Si", "Si", "Si", "Si", "Si", "C", "C", "C", "C", "C", "C", "Si", "Si", "Si", "Si", "Si", "Si", "C", "C", "C", "C", "C", "C", "Si", "Si", "Si", "Si", "Si", "Si", "C", "C", "C", "C", "C", "C", "Si", "Si", "Si", "Si", "Si", "Si", "C", "C", "C", "C", "C", "C", "Si", "Si", "Si", "Si", "Au", "In", "Au", "Au", "Au", "Au", "Au", "Au", "In", "In", "Au", "Au", "Au", "In", "In", "Au", "Au", "Au", "Au", "Au", "Au", "In", "In", "Au", "Au", "Au", "Au", "Au", "Au", "In", "In", "Au", "Au"], "cartesian_positions_angstrom": [[-0.106, 9.58, -15.239], [2.026, 5.898, -15.21], [0.046, 1.85, -15.064], [-1.804, 6.182, -14.959], [0.085, 5.225, -13.076], [-1.554, 8.221, -13.043], [1.564, 2.713, -12.78], [-1.475, 2.63, -12.776], [1.435, 7.894, -12.813], [0.021, 0.108, -12.777], [1.499, 7.972, -10.436], [-1.538, 2.659, -10.403], [-4.615, 8.0, -10.404], [1.55, 2.674, -10.366], [-1.548, 8.005, -10.381], [-0.0, 5.317, -10.389], [-1.558, 6.208, -9.818], [0.002, 3.548, -9.764], [-0.008, 8.883, -9.766], [-3.08, 8.89, -9.758], [3.079, 3.555, -9.741], [1.531, 6.208, -9.768], [-1.546, 6.214, -7.896], [-0.006, 8.879, -7.878], [0.002, 3.552, -7.869], [3.074, 3.552, -7.861], [1.532, 6.212, -7.88], [-3.076, 8.885, -7.867], [-1.542, 4.441, -7.26], [-0.008, 7.1, -7.26], [-3.078, 7.103, -7.258], [-0.002, 1.777, -7.242], [1.535, 4.442, -7.243], [-1.538, 9.767, -7.241], [-1.538, 9.767, -5.35], [-0.001, 1.777, -5.349], [-0.004, 7.102, -5.359], [-3.076, 7.102, -5.357], [1.536, 4.441, -5.351], [-1.54, 4.441, -5.358], [0.0, 8.878, -4.724], [1.537, 0.887, -4.721], [1.536, 6.217, -4.724], [-1.54, 6.215, -4.724], [3.074, 3.552, -4.719], [-0.003, 3.553, -4.722], [0.0, 8.879, -2.832], [1.538, 0.888, -2.832], [1.538, 6.215, -2.832], [-1.538, 6.215, -2.832], [3.076, 3.552, -2.832], [0.0, 3.552, -2.832], [-3.076, 5.327, -2.209], [-1.538, 7.991, -2.209], [-1.538, 2.664, -2.209], [0.0, 5.327, -2.209], [0.0, 0.0, -2.209], [1.538, 2.664, -2.209], [-3.076, 5.327, -0.315], [-1.538, 7.991, -0.315], [-1.538, 2.664, -0.315], [0.0, 5.327, -0.315], [0.0, 0.0, -0.315], [1.538, 2.664, -0.315], [0.0, 8.879, 0.315], [1.538, 0.888, 0.315], [1.538, 6.215, 0.315], [-1.538, 6.215, 0.315], [3.076, 3.552, 0.315], [0.0, 3.552, 0.315], [0.0, 8.879, 2.203], [1.538, 0.888, 2.203], [1.538, 6.215, 2.203], [-1.538, 6.215, 2.203], [3.076, 3.552, 2.203], [0.0, 3.552, 2.203], [-1.538, 9.767, 2.826], [0.0, 1.776, 2.826], [0.0, 7.103, 2.826], [-3.076, 7.103, 2.826], [1.538, 4.44, 2.826], [-1.538, 4.44, 2.826], [-1.534, 9.758, 4.732], [0.0, 1.768, 4.715], [-0.004, 7.112, 4.732], [-3.078, 7.1, 4.733], [1.542, 4.441, 4.71], [-1.546, 4.444, 4.715], [0.008, 8.885, 5.403], [1.538, 0.882, 5.365], [1.528, 6.219, 5.343], [-1.541, 6.218, 5.364], [3.076, 3.54, 5.343], [-0.0, 3.552, 5.304], [-0.014, 3.542, 7.161], [3.058, 3.558, 7.235], [1.535, 6.195, 7.235], [1.547, 0.892, 7.261], [-1.53, 6.22, 7.261], [0.007, 8.882, 7.336], [3.071, 5.324, 7.746], [-0.001, 5.298, 7.836], [1.513, 2.677, 7.837], [-1.532, 7.994, 7.89], [-0.013, 0.033, 7.921], [-3.053, 5.298, 7.921], [-0.128, 4.916, 9.686], [1.118, 2.758, 9.686], [0.034, 0.538, 9.751], [-2.593, 5.09, 9.752], [3.022, 5.298, 9.924], [-1.43, 8.054, 10.138], [-3.613, 6.794, 11.239], [2.859, 2.673, 11.348], [0.669, 6.467, 11.347], [2.98, 5.27, 12.754], [0.694, 3.951, 13.087], [-1.19, 8.188, 12.973], [0.735, 1.17, 13.103], [-1.694, 5.376, 13.101], [0.807, 6.512, 14.439], [2.966, 2.766, 14.441], [0.935, 9.418, 14.579], [-1.383, 8.081, 15.876], [0.834, 4.033, 15.938], [0.496, 1.208, 16.057], [-1.782, 5.153, 16.059], [0.824, 9.357, 17.602], [3.166, 5.379, 17.461], [2.771, 2.535, 17.376], [0.508, 6.463, 17.372], [0.511, 1.208, 19.024], [-1.778, 5.164, 19.03], [-1.469, 8.025, 18.805], [0.872, 4.06, 19.076], [2.85, 2.514, 20.355], [0.52, 6.529, 20.378], [0.901, 9.38, 20.517], [3.166, 5.395, 20.488], [-1.465, 8.029, 21.756], [0.791, 4.014, 22.13], [0.422, 1.2, 22.071], [-1.834, 5.084, 22.166]]}}], "notes_on_the_results": {"notes": ["at hole barriers under 0.48 eV the Fermi level is inside r²SCAN's own valence band, whose holes may hold the barrier up", "the search could add or remove atoms at the chemical potentials given, as if from a reservoir, and the interface energy includes what that gained; had the two crystals been their only source, with pure elements left over, the same cells would give 1.51 J/m², or less if those elements reacted in turn"]}, "run_times": ["structure search with the learned potential PET-MAD, 2 runs (96 to 143 atoms): 577 to 720 s each on 16 vCPUs (AMD EPYC).", "r²SCAN relaxation in our DFT code, 2 runs (96 to 143 atoms): 149 to 245 s each on 16 vCPUs (Intel Xeon).", "r²SCAN single point in our DFT code (96 atoms): 309 s on 16 vCPUs (Intel Xeon).", "r²SCAN single point in our DFT code (143 atoms): 224 s on 16 vCPUs (AMD EPYC)."]}